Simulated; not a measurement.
{"formula": "BiTiNbO6", "space_group": "P1", "property": "surface energy and band edges", "of": {"face": "(1 1 1)", "terminations": ["Bi, with 2 O (out of BiO2) at 0.14 Å and O at 1.39 Å beneath it as cut", "Bi (out of BiO2), with 2 O at 0.35 Å beneath it as cut"]}, "method": {"name": "r²SCAN on a slab", "program": "dft"}, "notes": ["The cut isn't flat, but goes round some atoms.", "The slab's two sides differ, so its energy and stress are their means, and any pair of numbers is in the order of the terminations.", "The slab is bare and stoichiometric. A learned potential (PET-OMat) chose its cut.", "The values leave out spin–orbit coupling.", "The remaining notes are on the crystal's structure and ground state.", "With spin–orbit coupling a gap in r²SCAN is usually too narrow, so it needn't be nearer the real one than the gap without."], "caution": "Some of these results are doubtful; see the notes after them.", "values": {"mean_surface_energy_J_per_m2": null, "ionisation_energy_eV": null, "electron_affinity_eV": null}, "structure": {"cell": {"a": 5.286, "b": 6.944, "c": 7.569, "alpha": 67.96, "beta": 69.97, "gamma": 81.75}, "sites": [["Bi", "1a", 0, 0, 0], ["Bi", "1a", 0.4645, 0.9902, 0.5027], ["Ti", "1a", 0.0103, 0.3565, 0.2367], ["Ti", "1a", 0.5243, 0.3655, 0.7208], ["Nb", "1a", 0.4336, 0.5996, 0.2819], ["Nb", "1a", 0.9295, 0.5887, 0.7968], ["O", "1a", 0.0111, 0.849, 0.7804], ["O", "1a", 0.1565, 0.6586, 0.1667], ["O", "1a", 0.1975, 0.3765, 0.9472], ["O", "1a", 0.2458, 0.5778, 0.5661], ["O", "1a", 0.2853, 0.2934, 0.3489], ["O", "1a", 0.4188, 0.1124, 0.739], ["O", "1a", 0.5664, 0.8641, 0.188], ["O", "1a", 0.6477, 0.6586, 0.6898], ["O", "1a", 0.7082, 0.4281, 0.4384], ["O", "1a", 0.7355, 0.5167, 0.0835], ["O", "1a", 0.7966, 0.2865, 0.8293], ["O", "1a", 0.8782, 0.0978, 0.3176]], "relaxed_in": "r²SCAN", "starting_structure": "a calculated one from the Materials Project", "slab": {"atoms": 90, "thickness_A": 22.2, "surface_cell": {"a": 7.6, "b": 8.1, "gamma": 117.8}}}, "ground_state": {"method": "r²SCAN", "program": "dft", "energy_above_hull_meV_per_atom": 10, "magnetic_order": "none"}, "notes_on_the_results": {"notes": ["As cut, the slab has an electric field inside, from a polar cut or from charge that passes between its sides, and it wasn't relaxed. Another termination of this face needn't have one. Such a field tilts a slab's levels, and makes its energy depend on its thickness. So its figures are unreliable, and none is given as a value.", "The cut breaks 9.2 Bi–O (2.24 to 2.61 Å), 3.7 Nb–O (2.19 to 2.21 Å) and 3.7 Ti–O (2.13 to 2.15 Å) bonds per nm², besides 3.7 Bi–O (2.70 to 2.79 Å) contacts, for the two new faces together.", "The remaining notes are on the crystal's structure and ground state.", "Without spin–orbit coupling, a wide gap in r²SCAN of an oxide of Bi is typically within about 10% of the measured edge of absorption."], "on_the_method": {"known_error": "None applies, since it gives no value."}}, "run_times": {"this_property": ["The learned potential PET-OMat, first guess at the structure, which DFT may not use (18 atoms): 18 s on 4 vCPUs (AMD EPYC).", "The learned potential PET-OMat, screening and relaxations of candidate slabs, 5 runs (at most 128 atoms): from 2.6 min (1 face) to 12 min (16 faces) on 16 vCPUs (AMD EPYC), summing to 26 min.", "r²SCAN single point, 17 runs: from 10 s (36 atoms, 24 k-points) to 7.7 min (108 atoms, 48 k-points, cell with vacuum) on 16 vCPUs (AMD EPYC), summing to 26 min.", "r²SCAN single point, 3 runs (18 atoms): from 27 s (54 k-points) to 28 s (60 k-points) on 4 vCPUs (AMD EPYC), summing to 82 s.", "r²SCAN relaxation in a fixed cell, 2 runs (6 k-points, cell with vacuum): 54 s (72 atoms, 7 steps) and 2.3 min (108 atoms, 11 steps) on 16 vCPUs (AMD EPYC).", "r²SCAN single point with band energies (108 atoms, 6 k-points, bands at 17 k-points, cell with vacuum): 2.3 min on 16 vCPUs (AMD EPYC).", "r²SCAN single point with band energies, 2 runs (18 atoms, bands at 1 k-point): 22 s (36 k-points) and 25 s (45 k-points) on 4 vCPUs (AMD EPYC).", "HSE06 single point with band energies (18 atoms, 45 k-points, bands at 7 k-points): 37 s on 16 vCPUs (AMD EPYC).", "HSE06 single point (72 atoms, 4 k-points, cell with vacuum): 2.3 min on 16 vCPUs (AMD EPYC).", "Together these used 16 vCPU-hours.", "These runs were for 8 cuts of its faces together."]}}